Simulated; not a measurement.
{"formula": "PtSb2", "space_group": "Pa-3", "property": "the elastic constants, and the bulk, shear and Young's moduli", "method": {"name": "small strains, starting from the crystal as relaxed in OFR2", "program": "VASP 6.6.1", "run_in": "OFR2", "as_run": ["VASP strained the relaxed crystal, in OFR2."], "in_general": "The cell is strained slightly along each independent direction, its atoms are relaxed, and the elastic constants are read from the stresses, in the ground state's own method and magnetic order. The moduli are Hill's means for a dense polycrystal at 0 K. They say how a perfect crystal gives at first, and nothing of when it yields or breaks. Our DFT code, VASP or ABINIT gives the forces and stresses, and our own scripts fit the constants to them. Outside our DFT code they also relax the atoms, and they correct VASP's stress for its cutoff."}, "notes": ["VASP strained the relaxed crystal, in OFR2."], "values": {"bulk_modulus_in_GPa": 120, "shear_modulus_in_GPa": 69, "Young's_modulus_in_GPa": 173}, "structure": {"cell": {"a": 6.465}, "sites": [["Pt", "4a", 0, 0, 0], ["Sb", "8c", 0.3751, 0.3751, 0.3751]], "relaxed_in": "OFR2", "starting_structure": "a measured one from the Crystallography Open Database"}, "notes_on_the_results": {"notes": ["Elastic constants in GPa (atoms relaxed under strains of about 2%): C₁₁ = 245, C₁₂ = 58.1, C₄₄ = 56.0.", "A polycrystal, by Hill's mean: bulk modulus 120 GPa, shear modulus 68.8 GPa, Young's modulus 173 GPa, Poisson's ratio 0.26."]}, "run_times": {"this_calculation": ["The learned potential PET-OMat, finite-difference Hessian to precondition DFT's relaxation, 2 runs (12 atoms): 15 s each on 4 vCPUs (AMD EPYC).", "VASP, OFR2 relaxation in a fixed cell for the elastic constants, 2 runs (12 atoms, 9×9×9 k-mesh): 26 min (5 steps) and 34 min (4 steps) on 32 vCPUs.", "Together these used 32 vCPU-hours."]}}